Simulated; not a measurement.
{"formula": "CaYCu2Si4", "space_group": "Amm2", "property": "relaxed structure and formation energy", "method": {"name": "r²SCAN", "program": "dft", "known_error": "On alloys and other crystals with few anions or none in our tests, it missed measured formation enthalpies by 0.05 eV per atom and volumes by 1.5% on average. Its competing phases and elements may have used any of our builds. Put on one zero, their energies agreed within 0.13 meV per atom in nine of ten, but about one magnetic run in fifty ended in another state."}, "notes": ["A learned potential took the relaxation's first steps, and DFT finished it. No distortion of lower symmetry was looked for, except any that an order of spins or orbitals brings, so the crystal may be unstable against one.", "The hull is built from a list of measured and predicted phases of these elements, in the same method. Most of those were relaxed by a learned potential and then loosely by DFT, which in a few left the potential's cell as it was.", "In our tests the cohesive energies of 22 transition metals missed by 0.4 eV per atom on average, and a compound carries its elements' errors in proportion.", "The states at the Fermi level are averaged over about 0.1 eV.", "A label such as Cu1 counts that element's sites, in the structure's order.", "The formation energy is relative to fcc Ca, hcp Y (ferromagnetic in r²SCAN, unlike the real metal; the moments lower that metal by about 40 meV per Y atom), fcc Cu and diamond Si.", "Our list of phases has no other structure of this formula, so none was compared."], "structure": {"cell": {"a": 3.924, "b": 4.059, "c": 17.189}, "sites": [["Ca", "2a", 0, 0, 0], ["Y", "2b", 0.5, 0, 0.2058], ["Cu", "2a", 0, 0, 0.7761], ["Cu", "2b", 0.5, 0, 0.4312], ["Si", "2a", 0, 0, 0.3518], ["Si", "2a", 0, 0, 0.6427], ["Si", "2b", 0.5, 0, 0.5673], ["Si", "2b", 0.5, 0, 0.8538]], "relaxed_in": "r²SCAN", "before_relaxation": {"source": "a calculated one from the Open Quantum Materials Database", "space_group": "Amm2", "cell": {"a": 3.933, "b": 4.053, "c": 17.26}, "sites": [["Ca", "2a", 0, 0, 0], ["Y", "2b", 0.5, 0, 0.2051], ["Cu", "2a", 0, 0, 0.7748], ["Cu", "2b", 0.5, 0, 0.4325], ["Si", "2a", 0, 0, 0.3511], ["Si", "2a", 0, 0, 0.6419], ["Si", "2b", 0.5, 0, 0.5676], ["Si", "2b", 0.5, 0, 0.8536]]}}, "values": {"formation_energy_eV_per_atom": -0.523, "energy_above_hull_meV_per_atom": 54, "cohesive_energy_eV_per_atom": 4.61, "band_gap_eV": 0.0, "states_at_fermi_level_per_eV_per_atom": 0.24, "unenhanced_sommerfeld_coefficient_mJ_per_K2_per_mol_of_atoms": 0.55, "density_g_per_cm3": 4.47, "volume_Å3_per_atom": 17.11, "magnetic_order": "none", "dimensions_of_bonding": 3, "is_polar": true, "nearest_neighbours_Å": {"Cu–Si": 2.29, "Y–Si": 3.02, "Ca–Si": 3.05}, "neighbours": {"Ca": "10 Si at 3.05 to 3.26 Å and 4 Cu at 3.06 Å", "Y": "10 Si at 3.02 to 3.25 Å and 4 Cu at 3.07 Å", "Cu1": "5 Si (1 at 2.29, 2 at 2.37 and 2 at 2.41 Å) and 4 Y at 3.07 Å", "Cu2": "5 Si (1 at 2.34, 2 at 2.39 and 2 at 2.43 Å) and 4 Ca at 3.06 Å", "Si1 and Si4": "4 Cu at 2.37 to 2.43 Å, 4 Si at 2.82 Å, 2 Y at 3.19 to 3.25 Å and 2 Ca at 3.19 to 3.26 Å [distorted cuboctahedron]", "Si2": "1 Cu at 2.29 Å, 2 Si at 2.35 Å, 4 Y at 3.02 Å and 2 Ca at 3.18 Å", "Si3": "1 Cu at 2.34 Å, 2 Si at 2.35 Å, 4 Ca at 3.05 Å and 2 Y at 3.13 Å"}, "shortest_distances_of_other_pairs_Å": {"Cu–Cu": 3.88, "Ca–Ca": 3.92, "Y–Y": 3.92}, "lowest_mixture_of_other_formulas": [{"formula": "YCu2Si2", "space_group": "I4/mmm", "share_of_atoms": 0.417, "formation_energy_eV_per_atom": -0.632, "structure_is_from": "the Materials Project"}, {"formula": "Ca2CuSi3", "space_group": "Fmmm", "share_of_atoms": 0.375, "formation_energy_eV_per_atom": -0.568, "structure_is_by_analogy": true}, {"formula": "Y2CuSi3", "space_group": "Fmmm", "share_of_atoms": 0.125, "formation_energy_eV_per_atom": -0.8, "structure_is_from": "OQMD"}, {"formula": "Si", "share_of_atoms": 0.083}], "energy_above_that_mixture_meV_per_atom": 54}, "notes_on_the_results": {"notes": ["No lower state came from starting with parallel spins."]}, "run_times": {"relaxation_and_ground_state": ["The learned potential PET-MAD, first guess at the structure, which DFT may not use (8 atoms): 15 s on 4 vCPUs (AMD EPYC).", "r²SCAN single point, 5 runs (8 atoms): from 11 s (64 k-points, spin-polarised) to 25 s (630 k-points) on 4 vCPUs (AMD EPYC), summing to 92 s.", "r²SCAN relaxation, 2 runs (8 atoms, 5 steps): 11 s (270 k-points) and 16 s (630 k-points) on 16 vCPUs (AMD EPYC).", "r²SCAN single point with band energies (8 atoms, 360 k-points, bands at 274 k-points): 10 s on 16 vCPUs (AMD EPYC).", "Together these used 17 vCPU-minutes."]}}